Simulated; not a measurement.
{"property": "XPS core-level shifts at a defect", "host": "wurtzite AlN", "formula": "AlN", "space_group": "P6_3mc", "defect": "Zn on a site of Al next to an interstitial H", "symbol": "Zn_Al–H_i(0)", "charge": 0, "series": ["Core-level shifts of Zn in wurtzite AlN", "Core-level shifts of the host's atoms around a guest on a site of Al next to an interstitial H in wurtzite AlN"], "method": "Every value is calculated by DFT, and not measured, in the plane-wave PAW program VASP 6.6.1. The cell has 160 sites, on a lattice from r²SCAN in our DFT code, with one mean-value k-point, a cutoff of 410 eV, a finer grid for the density than usual and the PAW files Al_GW, H, N and Zn. The start is the lowest state of this charge in an earlier search of many sites, shapes and spins, in r²SCAN and HSE06. Its relaxation is in the meta-GGA r²SCAN, as a closed shell. That state's bonds, charges and core levels are used to choose at most three atoms, within 5.5 Å of the defect. On that structure, r²SCAN, the screened hybrid HSE06 and the GGA PBEsol give each one's binding energy as the difference of two total energies (ΔSCF), without and with a whole core hole. Its electron leaves the cell, the valence electrons relax, and the atoms and the other core electrons are held. The hole has no spin, and there is no spin–orbit coupling. Such an energy holds a constant of the PAW file, so only its shift is given, from a reference in the same supercell. Our own code aligns each cell with the perfect one by its far atoms' core levels, and takes out the potential of a charged defect's images, as Kumagai and Oba's point charges (Phys. Rev. B 89, 195205) in the crystal's calculated static permittivity. Bader charges are from critic2, with the smooth valence density summed in the whole density's basins, so they can differ from all-electron ones. The warm-ups start from neutral atoms' density, which in a charged cell draws a harmless warning from VASP's mixer (BRMIX).", "definitions": "A positive shift is to a higher binding energy. It's that between two peaks of one sample, with one Fermi level, in the limit of few defects. A defect that moves the Fermi level also moves all the peaks together, which isn't counted. A charged defect's own potential is counted, with no screening by free carriers or by a nearby defect of the other sign. The initial-state part is from the Kohn–Sham core level in the ground state, and the screening part is the rest, which is negative where the electrons screen the hole better than at the reference. The final state is the one that an SCF with a closed shell reached, and there are no satellites, widths or intensities. Few atoms lie beside a dilute defect, so a shift doesn't show that its peak could be seen. A small v is a vacancy.", "lab_check": "This method missed its lab check, whose mark was a mean miss of 25%. On 36 shifts of a host's atom with one or two known bonds changed, r²SCAN's mean miss was 0.63 eV, or 56% of the measured shifts' mean size (59% in HSE06 and 52% in PBEsol). Of the 34 that were measured at 0.3 eV or more, it gave 33 the right sign and 1 almost no shift, but it gave the smaller shift of Si–H in silicon the wrong sign. All are lines of O, C, Si, Ge or As, so no metal's line was checked, and none was measured at a lone defect in a bulk crystal. They are of the same bond at a surface, at an interface or in a film, where its strain, screening and charge differ. Our shift was too large in 13 of the 14 where our defect was charged (mostly O–H), and too small in 15 of the 22 where it was neutral. On 6 shifts between two forms of a guest, mostly in heavily doped or implanted samples, r²SCAN's mean miss was 2.55 eV (89%), with every sign right. Most of that miss is from two shifts in SiO₂ between forms of opposite charge, which it made about 2.5 times too large.", "known_error": "In our tests in r²SCAN, a cell about twice as large moved 35 shifts at 16 charged defects by a mean 0.02 eV (1.5% of their mean size) and at most 0.08, and 12 shifts at 6 neutral ones by a mean 0.04 eV (6%) and at most 0.15, at a deep defect in silicon. A cutoff of 600 eV with harder PAW files for the light elements moved 20 shifts by a mean 0.01 eV (0.7%). Like atoms' core levels in the perfect cells differ by up to 0.04 eV, and mostly by under 0.01, so a shift of under 0.1 eV means little. Searching 61 defects again, with three times the random moves, found a lower state at 7 of their 183 stable charges (4%).", "notes": ["H has no core level."], "lines": [{"line": "Zn 2p", "atom": "Zn2", "which": "the defect's own Zn", "neighbours_in_r²SCAN": "1 H at 1.78 Å and 4 N at 1.94 to 2.43 Å", "Bader_charge_in_r²SCAN_e": 1.01, "against": "the line of Zn_Al(-1) in the same crystal", "shift_eV": {"r²SCAN": 1.35, "HSE06": 1.36, "PBEsol": 1.32}, "agreement_between_methods": "The three methods agree on the sign. They span 0.04 eV, or 3% of their mean size.", "parts_in_r²SCAN_eV": {"initial_state": 1.56, "screening": -0.21}, "alignment_and_images_included_in_r²SCAN_eV": 0.43, "reference_sites_in_r²SCAN": [{"neighbours": "4 N at 2.02 to 2.03 Å", "Bader_charge_e": 1.08}]}, {"line": "N 1s", "atom": "N3", "which": "an N that is bonded to H, and is on or near a site of its own, 1.0 Å from the nearest part of the defect", "neighbours_in_r²SCAN": "1 H at 1.02 Å and 3 Al at 1.89 Å", "Bader_charge_in_r²SCAN_e": -1.98, "against": "the line of N in the perfect crystal", "shift_eV": {"r²SCAN": 1.08, "HSE06": 1.1, "PBEsol": 0.94}, "agreement_between_methods": "The three methods agree on the sign. They span 0.16 eV, or 15% of their mean size.", "parts_in_r²SCAN_eV": {"initial_state": 0.82, "screening": 0.26}, "alignment_and_images_included_in_r²SCAN_eV": -0.02, "reference_sites_in_r²SCAN": [{"neighbours": "4 Al at 1.89 to 1.90 Å", "Bader_charge_e": -2.41}]}, {"line": "N 1s", "atom": "N5", "which": "of the N at and around the defect, the one with the largest negative initial-state shift, which is on or near a site of its own, 1.9 Å from the nearest part of the defect", "neighbours_in_r²SCAN": "3 Al at 1.85 to 1.88 Å and 1 Zn at 1.94 Å", "Bader_charge_in_r²SCAN_e": -2.21, "against": "the line of N in the perfect crystal", "shift_eV": {"r²SCAN": -0.32, "HSE06": -0.33, "PBEsol": -0.27}, "agreement_between_methods": "The three methods agree on the sign. They span 0.06 eV, or 20% of their mean size.", "parts_in_r²SCAN_eV": {"initial_state": -0.18, "screening": -0.14}, "alignment_and_images_included_in_r²SCAN_eV": -0.02, "reference_sites_in_r²SCAN": [{"neighbours": "4 Al at 1.89 to 1.90 Å", "Bader_charge_e": -2.41}]}], "structure_in_r²SCAN": {"shape": "One H lies between the sites, with 1 N at 1.02 Å. One Zn lies 0.63 Å from a 4-fold site of Al, with 1 H at 1.78 Å and 4 N at 1.94 to 2.43 Å. Those two atoms are 1.78 Å apart.", "largest_force_eV_per_Å": 0.02, "triplet_above_the_closed_shell_at_this_structure_and_k_point_eV": 5.4, "nearest_and_most_shifted_atoms": {"columns": "atom, x, y and z (Å from the defect's middle), Bader charge (e), and initial-state shift (eV; Al 2p, N 1s and Zn 2p) from its own site in the perfect crystal, or for one of the defect's own atoms from its reference", "rows": ["H1 -0.002 0.002 0.892 +0.31 –", "Zn2 0.002 -0.001 -0.892 +1.01 +1.56", "N3 0.001 -0.001 1.909 -1.98 +0.82", "N4 -1.676 -0.971 -0.933 -2.21 -0.17", "N5 1.680 -0.972 -0.933 -2.21 -0.18", "N6 0.001 1.939 -0.931 -2.21 -0.17", "Al7 -1.604 -0.929 2.287 +2.41 +0.12", "Al8 0.001 1.854 2.288 +2.41 +0.12", "Al9 1.607 -0.929 2.285 +2.42 +0.12", "N10 0.002 -0.001 -3.322 -2.39 +0.34", "Al11 -1.607 -0.931 -2.811 +2.41 -0.02", "Al12 0.002 1.858 -2.810 +2.41 -0.01", "Al13 1.611 -0.933 -2.811 +2.41 -0.02", "Al14 3.114 -0.008 -0.274 +2.42 -0.17", "Al15 -3.109 -0.007 -0.273 +2.42 -0.17", "Al16 -1.559 -2.696 -0.275 +2.41 -0.16", "Al17 1.563 -2.697 -0.277 +2.41 -0.16"]}, "references": {"Zn_Al(-1)": "One Zn lies on a 4-fold site of Al, with 4 N at 2.02 to 2.03 Å."}, "primitive_cell_Å": ["3.1071 0.0000 0.0000", "-1.5536 2.6908 0.0000", "0.0000 0.0000 4.9789"], "supercell_matrix": [[-4, 0, 0], [1, -2, 2], [2, 5, 0]], "nearest_image_Å": 12.4}, "run_times": ["r²SCAN relaxation in VASP, with core levels and a triplet's single point, 2 runs (160 to 161 atoms): 300 to 560 s each on 16 vCPUs (AMD EPYC, Intel Xeon).", "r²SCAN relaxation of the perfect cell in VASP, with core levels (160 atoms): 212 s on 16 vCPUs (AMD EPYC).", "r²SCAN single point in VASP, and its Bader charges in critic2, 3 runs (160 to 161 atoms): 268 to 374 s each on 16 vCPUs (AMD EPYC).", "r²SCAN single points without a core hole and with each, in VASP, from a semilocal warm-up, 3 runs (160 to 161 atoms): 349 to 776 s each on 16 vCPUs (AMD EPYC, Intel Xeon).", "HSE06 single point without a core hole, in VASP, from a semilocal warm-up, 3 runs (160 to 161 atoms): 517 to 731 s each on 16 vCPUs (AMD EPYC).", "HSE06 single point with a core hole, in VASP, from a semilocal warm-up, 5 runs (160 to 161 atoms): 332 to 634 s each on 16 vCPUs (AMD EPYC, Intel Xeon).", "PBEsol single points without a core hole and with each, in VASP, from a semilocal warm-up, 3 runs (160 to 161 atoms): 110 to 457 s each on 16 vCPUs (AMD EPYC, Intel Xeon).", "PBEsol single point without a core hole, in VASP, from a semilocal warm-up (160 atoms): 184 s on 16 vCPUs (AMD EPYC)."]}